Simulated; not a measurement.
{"formula": "BaY2PdO5", "space_group": "P4/mbm", "property": "Bader charges", "method": {"name": "r²SCAN, with Bader's analysis of the density", "program": "our DFT code", "known_error": "In our tests on over 100 crystals, our DFT code's and VASP's mean charges of an element differed by 0.01 e in the median, and by about 0.3 e at most, in perchlorates, where our DFT code's match a calculation with all the electrons."}, "notes": ["Sites are numbered by element in the order of the structure's list, and are given only where an element's atoms differ by 0.05 e or more.", "A Bader charge is not an oxidation state: in a salt it's usually smaller, and in an alloy it also counts how the atoms share the space.", "Our own script averages the atoms' charges, and gives any maximum of the density on a bond between two like atoms of a non-metal or metalloid to those atoms.", "The remaining notes are on the crystal's structure and ground state.", "In our tests on compounds of Rh, Ir, Pd, Pt or Au with oxygen or a halogen, the gap in r²SCAN was typically 30 to 50% narrower than HSE06's, which may itself be too wide."], "structure": {"cell": {"a": 6.526, "c": 5.86}, "sites": [["Ba", "2a", 0, 0, 0], ["Y", "4h", 0.1736, 0.6736, 0.5], ["Pd", "2d", 0, 0.5, 0], ["O", "2b", 0, 0, 0.5], ["O", "8k", 0.3593, 0.8593, 0.2587]], "relaxed_in": "r²SCAN", "starting_structure": "a measured one from the Crystallography Open Database"}, "values": {"mean_charges_e": {"Ba": 1.54, "Y": 2.2, "Pd": 0.74, "O": -1.33}, "charges_of_unlike_sites_e": {"O1": -1.46, "O2": -1.3}, "mean_basin_volumes_Å3": {"Ba": 22.1, "Y": 12.0, "Pd": 15.9, "O": 12.6}}, "ground_state": {"method": "r²SCAN", "program": "our DFT code", "energy_above_hull_meV_per_atom": 0, "magnetic_order": "none"}, "run_times": {"this_property": ["Our DFT code, r²SCAN single point with Bader charges (18 atoms, 144 k-points): 22 s on 4 vCPUs (Intel Xeon)."]}}